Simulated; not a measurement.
{"formula": "Mg6Ga5Sn", "space_group": "Immm", "property": "Mössbauer parameters", "of": {"nucleus": "119Sn"}, "method": {"name": "r²SCAN", "program": "dft", "known_error": "In our tests its isomer shifts missed 27 measured ones by 0.12 mm/s on average, and its splittings were typically a quarter off, and too large for tin(II)."}, "notes": ["The parameters are for atoms at rest. Velocities are for the γ ray of 23.87 keV. The splitting has the sign of eQVzz, for the excited level's tabulated quadrupole moment Q of −132 mb (Stone, IAEA, INDC(NDS)-0833, 2021).", "The isomer shift is against CaSnO₃ or SnO₂, from the density at the nucleus by a straight line that is fitted to the measured shifts of 27 sites. How well it ranks similar crystals hasn't been tested.", "Spin–orbit coupling is left out, which can move the gradients at and beside Sn. In our tests it moved some heavy elements' by next to nothing, and Bi's in Bi₂Se₃ by over half."], "structure": {"cell": {"a": 4.32, "b": 8.233, "c": 12.995}, "sites": [["Mg", "4g", 0, 0.2334, 0], ["Mg", "8l", 0, 0.258, 0.3312], ["Ga", "2b", 0, 0.5, 0.5], ["Ga", "4i", 0, 0, 0.1704], ["Ga", "4j", 0.5, 0, 0.3316], ["Sn", "2c", 0.5, 0.5, 0]], "relaxed_in": "r²SCAN", "starting_structure": "a calculated one from the Alexandria database"}, "values": {"sites": {"Sn": {"isomer_shift_mm_per_s": 2.22, "quadrupole_splitting_mm_per_s": 0.61, "Vzz_1e21_V_per_m2": -7.32, "asymmetry": 0.05, "Vzz_axis": "along b"}}}, "ground_state": {"method": "r²SCAN", "program": "dft", "energy_above_hull_meV_per_atom": 78, "magnetic_order": "none"}, "notes_on_the_results": {"notes": ["At Sn, a coarser mesh of k-points changes the quadrupole splitting by 0.09 mm/s.", "By Löwdin's projections, Sn's valence shell holds 1.61 s and 3.33 p electrons, of which the p orbital along the axis of Vzz holds 1.32 electrons, and the two across it 1.00 each on average. These counts move charge from anions to cations, so they compare only between sites with like neighbours, and to about 0.03 electron. In our tests such counts followed large changes of a gradient, but not always those of about 10%. In a few test crystals an s electron was worth about +3.6 mm/s of shift, and a p electron −0.4."]}, "run_times": {"this_property": ["r²SCAN single point with electric field gradients, 2 runs (12 atoms): 16 s (864 k-points) and 16 s (400 k-points) on 16 vCPUs (Intel Xeon).", "r²SCAN single point (12 atoms, 400 k-points): 20 s on 16 vCPUs (Intel Xeon).", "Together these used 14 vCPU-minutes."]}}